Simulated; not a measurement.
{"formula": "Cu2CdSnTe3S", "space_group": "Cm", "property": "dielectric response", "method": {"name": "r²SCAN perturbation theory for the field, and r²SCAN+rVV10 finite displacements for the vibrations, at 0 K", "program": "dft", "known_error": "In our tests against measurements, in r²SCAN, electronic permittivities were typically 5% off (81 crystals)."}, "notes": ["The remaining notes are on the crystal's structure and ground state.", "The ground state's two gaps alone don't show whether spin–orbit coupling has inverted the bands.", "r²SCAN+rVV10 puts Cu's and Ag's filled d levels too high, so such a compound's gap is typically 0.6 to 1.1 eV too narrow, and can close."], "caution": "Some of these results are doubtful; see the notes after them.", "values": {"static_permittivity": null, "electronic_permittivity": null, "ionic_permittivity": null, "refractive_index": null, "principal_refractive_indices": null, "birefringence": null, "reflectance_below_the_gap": null, "electronic_polarisability_Å3_per_formula_unit": null, "static_permittivity_tensor": null, "electronic_permittivity_tensor": null, "born_charges_e": null, "infrared_active_frequencies_cm-1": null, "permittivity_that_each_adds": null, "other_optical_frequencies_cm-1": null, "highest_polar_longitudinal_frequency_cm-1": null}, "structure": {"cell": {"a": 8.544, "b": 8.569, "c": 7.3, "beta": 125.2}, "sites": [["Cu", "4b", 0, 0.2241, 0], ["Cd", "2a", 0.4687, 0, 0.4588], ["Sn", "2a", 0.0053, 0, 0.4693], ["Te", "2a", 0.6062, 0, 0.1873], ["Te", "4b", 0.1336, 0.25, 0.763], ["S", "2a", 0.101, 0, 0.2046]], "relaxed_in": "r²SCAN+rVV10", "starting_structure": "a calculated one from the Open Quantum Materials Database"}, "ground_state": {"method": "r²SCAN+rVV10", "program": "dft", "energy_above_hull_meV_per_atom": 32, "magnetic_order": "none"}, "notes_on_the_results": {"notes": ["The numbers that follow are only as calculated, and are too unsure to count as results. In r²SCAN+rVV10 the least direct gap is only 0.21 eV, under our limit of 0.3 eV, below which the response to a field may not be converged.", "Electronic permittivity ε∞, with the ions held: 13.38 along b, and from 12.28 to 14.56 in the plane of a and c, with a mean of 13.40. Well below the gap and above the vibrations, the mean gives a refractive index of 3.661, and the birefringence is 0.312. The least direct gap is only 0.21 eV in r²SCAN+rVV10, whose gaps are usually too narrow, so the electronic permittivity and the figures that grow with it may be too large. In our tests r²SCAN's ε∞ was 7% above measurement in GaAs, but 29% in Cu₂O, whose band edge has d states.", "Born charges in e, as means over directions: Cu +0.90 (principal values +0.61, +1.01 and +1.07), Cd +2.41, Sn +2.81 (principal values +2.56, +2.67 and +3.19), Te1 −1.52 (principal values −2.27, −1.18 and −1.12), Te2 −1.52 (principal values −2.31, −1.52 and −0.74), S −2.44 (principal values −3.41, −2.25 and −1.68).", "Static permittivity, with the ions free and the cell held: 16.4 along b, and from 15.0 to 16.8 in the plane of a and c, with a mean of 16.1. Of the 2.66 that the ions add to the mean permittivity, 0.30 comes from the vibration at 264 cm⁻¹ (kinetic energy 88% S), 0.28 from that at 295 cm⁻¹ (84% S and 14% Sn) and 0.25 from that at 156 cm⁻¹ (45% Cu, 43% Te and 11% Cd). The lowest vibration that adds 0.1 or more is at 45 cm⁻¹ (38% Te, 31% Cu and 25% Cd), and adds 0.14. The polar vibrations' mean frequency, weighted by what each adds and taken over inverse squares, is 118 cm⁻¹. That leaves out those under 45 cm⁻¹, which together add only 0.04.", "Optical vibrations at Γ, without the longitudinal shift, run from 45 to 295 cm⁻¹, and number 21. The lowest optical vibration's kinetic energy is 40% Te, 28% Cd and 21% Cu, and the highest one's 84% S and 14% Sn. With the field that a long polar wave brings, the highest frequency in any direction is 304 cm⁻¹.", "Spin–orbit coupling may invert the bands, and these values, which leave it out, could then be far off."]}, "run_times": {"this_property": ["r²SCAN+rVV10 finite-difference Γ-point phonons with their ground state (8 atoms, 180 k-points): 3.9 min on 16 vCPUs (AMD EPYC).", "r²SCAN DFPT permittivity and Born charges with their ground state (8 atoms, 180 k-points, 1,210-point k-mesh for the density and further k-points of its own for the field's response): 5.3 min on 16 vCPUs (AMD EPYC).", "Together these used 2.4 vCPU-hours."]}}